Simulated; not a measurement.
{"formula": "Ba2AgZn6Al", "space_group": "C2/m", "property": "electric field gradients and quadrupole couplings", "method": {"name": "r²SCAN", "program": "dft", "known_error": "In our tests on 74 crystals, 83 quadrupole couplings of various elements lay typically 10% from the measured ones, and within 25% four times in five, though small ones can be far off."}, "notes": ["The gradients are for atoms at rest. Vzz is the tensor's principal value of largest size. A coupling is the size of eQVzz/h, for the isotope's tabulated quadrupole moment Q (Stone, IAEA, INDC(NDS)-0833, 2021). A site's number counts its element's sites in the structure's order."], "caution": "Some of these results are doubtful; see the notes after them.", "values": {"sites": {"Ba": {"Vzz_1e21_V_per_m2": -5.31, "asymmetry": 0.02, "isotope": "137Ba", "quadrupole_coupling_size_MHz": 30.3, "highest_NQR_line_MHz": 15.1}, "Ag": {"Vzz_1e21_V_per_m2": -4.47, "asymmetry": 0.97}, "Zn1": {"Vzz_1e21_V_per_m2": -3.54, "asymmetry": 0.15, "isotope": "67Zn", "quadrupole_coupling_size_MHz": 10.4, "highest_NQR_line_MHz": 3.12}, "Zn2": {"Vzz_1e21_V_per_m2": 5.42, "asymmetry": 0.97, "isotope": "67Zn", "quadrupole_coupling_size_MHz": 16.0, "highest_NQR_line_MHz": 4.25}, "Al": {"Vzz_1e21_V_per_m2": 1.13, "asymmetry": 0.4, "Vzz_axis": "at 77° to its shortest bond (to Zn)", "isotope": "27Al", "quadrupole_coupling_size_MHz": 4.0, "highest_NQR_line_MHz": 1.16}}}, "structure": {"cell": {"a": 12.452, "b": 6.056, "c": 7.932, "beta": 129.27}, "sites": [["Ba", "4i", 0.2443, 0, 0.8378], ["Ag", "2a", 0, 0, 0], ["Zn", "4i", 0.2496, 0, 0.3638], ["Zn", "8j", 0.0686, 0.2572, 0.3131], ["Al", "2d", 0, 0.5, 0.5]], "relaxed_in": "r²SCAN", "starting_structure": "a calculated one from the Alexandria database"}, "ground_state": {"method": "r²SCAN", "program": "dft", "energy_above_hull_meV_per_atom": 86, "magnetic_order": "none"}, "notes_on_the_results": {"notes": ["By Löwdin's projections, Al's p orbital along the axis of Vzz holds 1.03 electrons, and the two across it 1.13 each on average. These counts move charge from anions to cations, so they compare only between sites with like neighbours, and to about 0.03 electron. In our tests an imbalance of under 0.2 electron followed the gradient poorly.", "At Ba, Ag, Zn1 and Zn2, a coarser mesh of k-points may change the gradient by up to a quarter, or by 0.04 × 10²¹ V/m² where it is small.", "Where the asymmetry is near 1, Vzz's sign and axis say little."]}, "run_times": {"this_property": ["r²SCAN single point with electric field gradients, 2 runs (10 atoms): 21 s (864 k-points) and 32 s (1,764 k-points) on 16 vCPUs (AMD EPYC).", "r²SCAN single point (10 atoms, 384 k-points): 14 s on 16 vCPUs (AMD EPYC).", "Together these used 18 vCPU-minutes."]}}